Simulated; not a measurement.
{"formula": "CsBa(CO3)F", "space_group": "P-6m2", "property": "elastic stiffness", "method": {"name": "r²SCAN, from the stresses under strains of about 1% with the atoms relaxed, at 0 K", "program": "dft", "known_error": "In our tests of r²SCAN on semiconductors and insulators without moments, the bulk modulus was typically 6% from the measured one (167 crystals), and the shear modulus 4%, mostly too high (57)."}, "notes": ["The constants are the independent ones, in Voigt's notation, with x along a and y in the plane of a and b.", "The first three moduli are a polycrystal's, as Hill's means of Reuss's and Voigt's bounds, and they give the sound speeds and the Debye temperature. The hydrostatic bulk modulus is a single crystal's, in the limit of zero pressure. The minimum conductivity is Cahill's estimate of what vibrations alone would carry in the same solid fully disordered, at high temperature, and isn't the crystal's.", "An elastically stable crystal can still have unstable vibrations.", "The remaining notes are on the crystal's structure and ground state.", "The gap in r²SCAN is typically 20 to 30% too narrow, by our tests."], "structure": {"cell": {"a": 5.578, "c": 5.148}, "sites": [["Cs", "1a", 0, 0, 0], ["Ba", "1d", "1/3", "2/3", 0.5], ["C", "1f", "2/3", "1/3", 0.5], ["O", "3k", 0.8004, 0.1996, 0.5], ["F", "1c", "1/3", "2/3", 0]], "relaxed_in": "r²SCAN", "starting_structure": "a calculated one from the Open Quantum Materials Database"}, "values": {"bulk_modulus_GPa": 41.1, "shear_modulus_GPa": 16.9, "young_modulus_GPa": 44.5, "poisson_ratio": 0.32, "elastically_stable": true, "elastic_constants_GPa": {"C11": 71.6, "C12": 34.2, "C13": 20.4, "C33": 77.2, "C44": 11.3}, "density_g_per_cm3": 4.18, "hydrostatic_bulk_modulus_GPa": 41.1, "bulk_modulus_bounds_GPa": [41.1, 41.1], "shear_modulus_bounds_GPa": [15.8, 18.0], "universal_anisotropy_index": 0.68, "bulk_over_shear_modulus": 2.44, "young_moduli_along_x_y_z_GPa": [53.7, 53.7, 69.3], "linear_compressibilities_along_x_y_z_per_TPa": [7.74, 7.74, 8.86], "longitudinal_sound_speed_km_per_s": 3.9, "transverse_sound_speed_km_per_s": 2.01, "mean_sound_speed_km_per_s": 2.25, "debye_temperature_K": 248, "minimum_lattice_thermal_conductivity_W_per_m_K": 0.6}, "ground_state": {"method": "r²SCAN", "program": "dft", "energy_above_hull_meV_per_atom": 6, "magnetic_order": "none"}, "run_times": {"this_property": ["r²SCAN relaxation in a fixed cell for the elastic constants, 3 runs (7 atoms, 162 k-points): from 6 s (2 steps) to 7 s (1 step) on 4 vCPUs (AMD EPYC), summing to 19 s.", "r²SCAN relaxation in a fixed cell for the elastic constants, 2 runs (7 atoms, 162 k-points, 5 steps): 8 to 10 s each on 16 vCPUs (Intel Xeon).", "Together these used 6.1 vCPU-minutes."]}}